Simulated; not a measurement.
{"formula": "Y2MnFe2", "space_group": "Pmmn", "property": "electric field gradients and quadrupole couplings", "method": {"name": "r²SCAN", "program": "dft", "known_error": "In our tests on 74 crystals, none a known magnet or with a U, 83 quadrupole couplings lay typically 10% from the measured ones, but small ones can be far off, and in four salts with nearly degenerate d orbitals Fe's Mössbauer splittings were mostly 1.6 to 3 times too large."}, "notes": ["The gradients are for atoms at rest. Vzz is the tensor's principal value of largest size. A coupling is the size of eQVzz/h, for the isotope's tabulated quadrupole moment Q (Stone, IAEA, INDC(NDS)-0833, 2021).", "The gradients are those of the magnetic state, whose order, uneven filling of the orbitals or slight distortion can give a site a gradient or an asymmetry that the structure's symmetry forbids. Where it makes a site's atoms differ, the largest is given. An NQR line leaves out the hyperfine field of that order, which would split it.", "The remaining notes are on the crystal's structure and ground state.", "r²SCAN puts the magnetic metals Cr, Fe and Co too low in energy beside many of their compounds, so one that has been made can seem unstable, most of all where that element is among its competing phases.", "r²SCAN can give a metal moments that are too large, or that the real one lacks, and can choose the wrong order."], "caution": "Some of these results are doubtful; see the notes after them.", "structure": {"origin_choice": 2, "cell": {"a": 5.284, "b": 8.816, "c": 4.264}, "sites": [["Y", "4e", 0.25, 0.5527, 0.2304], ["Mn", "2a", 0.25, 0.25, 0.7772], ["Fe", "4f", 0.5057, 0.25, 0.2665]], "relaxed_in": "r²SCAN", "starting_structure": "a calculated one from the Alexandria database"}, "values": {"sites": {"Y": {"Vzz_1e21_V_per_m2": -6.59, "asymmetry": 0.5}, "Mn": {"Vzz_1e21_V_per_m2": 3.14, "asymmetry": 0.74, "Vzz_axis": "along b", "isotope": "55Mn", "quadrupole_coupling_size_MHz": 25.1, "highest_NQR_line_MHz": 6.92}, "Fe": {"Vzz_1e21_V_per_m2": -5.08, "asymmetry": 0.45}}}, "ground_state": {"method": "r²SCAN", "program": "dft", "energy_above_hull_meV_per_atom": 126, "magnetic_order": "antiferromagnetic"}, "notes_on_the_results": {"notes": ["By Löwdin's projections, Mn's d orbitals hold 5.60 electrons, and dxy + dx²−y² − (dxz + dyz)/2 − dz² is +0.15, with z along the axis of Vzz. These counts move charge from anions to cations, so they compare only between sites with like neighbours, and to about 0.03 electron. A positive imbalance makes Vzz more positive, but uneven p orbitals, which aren't counted, often outweigh it.", "At Y and Fe, a coarser mesh of k-points may change the gradient by up to a quarter, or by 0.04 × 10²¹ V/m² where it is small.", "The remaining notes are on the crystal's structure and ground state.", "The crystal's relaxation began in space group Immm with 5 atoms in the primitive cell, and didn't keep that symmetry."]}, "run_times": {"this_property": ["r²SCAN single point with electric field gradients, 2 runs (20 atoms, spin-polarised): 48 s (224 k-points) and 83 s (504 k-points) on 16 vCPUs.", "r²SCAN single point (20 atoms, 216 k-points, spin-polarised): 64 s on 16 vCPUs (AMD EPYC).", "Together these used 52 vCPU-minutes."]}}